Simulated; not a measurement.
{"formula": "LaPtCuSn2", "space_group": "I-4m2", "property": "relaxed structure and formation energy", "method": {"name": "r²SCAN", "program": "our DFT code", "known_error": "On alloys and other crystals with few anions or none in our tests, it missed measured formation enthalpies by 0.05 eV per atom and volumes by 1.5% on average. Its competing phases and elements may have used any of our builds. Put on one zero, their energies agreed within 0.13 meV per atom in nine of ten, but about one magnetic run in fifty ended in another state."}, "notes": ["A learned potential took the relaxation's first steps, and DFT finished it. No distortion of lower symmetry was looked for, except any that an order of spins or orbitals brings, so the crystal may be unstable against one.", "The values with spin–orbit coupling rest on a further run, with no atom moved. All the others leave it out. In our tests on six compounds, our DFT code and VASP differed by 0.01 eV per atom on average in the coupling's effect on the formation energy.", "The hull is built from a list of measured and predicted phases of these elements, in the same method. Most of those were relaxed by a learned potential and then loosely by DFT, which in a few left the potential's cell as it was.", "In our tests the cohesive energies of 22 transition metals missed by 0.4 eV per atom on average, and a compound carries its elements' errors in proportion.", "The states at the Fermi level are averaged over about 0.1 eV.", "The formation energy is relative to double hcp La, fcc Pt, fcc Cu and grey Sn.", "r²SCAN puts grey tin, the reference for Sn, about 0.1 eV per atom too far below white tin, the metal (against the real difference in Mehl et al., arXiv:2010.07168). So a metal's formation energy can be about 0.1 eV too high for each Sn atom, as our fit to measured intermetallics also finds, with a wide scatter. That changes its energy above the hull only where elemental Sn is a competing phase."], "values": {"formation_energy_eV_per_atom": -0.678, "energy_above_hull_meV_per_atom": 91, "cohesive_energy_eV_per_atom": 4.68, "band_gap_eV": 0.0, "states_at_fermi_level_per_eV_per_atom": 0.38, "unenhanced_sommerfeld_coefficient_mJ_per_K2_per_mol_of_atoms": 0.89, "density_g_per_cm3": 9.35, "volume_Å3_per_atom": 22.56, "magnetic_order": "none", "formation_energy_with_spin_orbit_eV_per_atom": -0.665, "band_gap_with_spin_orbit_eV": 0.0, "states_at_fermi_level_with_spin_orbit_per_eV_per_atom": 0.39, "dimensions_of_bonding": 3, "is_polar": false, "nearest_neighbours_Å": {"Cu–Sn": 2.62, "Pt–Sn": 2.62, "La–Sn": 3.52}, "neighbours": {"La": "8 Sn at 3.52 Å, 4 Pt at 3.54 Å and 4 Cu at 3.54 Å [2 more Sn at 4.00 Å]", "Pt": "4 Sn at 2.62 Å, 4 Cu at 3.23 Å and 4 La at 3.54 Å", "Cu": "4 Sn at 2.62 Å, 4 Pt at 3.23 Å and 4 La at 3.54 Å", "Sn": "2 Pt at 2.62 Å, 2 Cu at 2.62 Å, 1 Sn at 2.83 Å and 4 La at 3.52 Å [1 more La at 4.00 Å]"}, "lowest_mixture_of_other_formulas": [{"formula": "La3Pt4Sn6", "space_group": "P2_1/m", "share_of_atoms": 0.65, "formation_energy_eV_per_atom": -0.992, "structure_is_by_analogy": true}, {"formula": "LaCu2Sn2", "space_group": "P4/nmm", "share_of_atoms": 0.25, "formation_energy_eV_per_atom": -0.501, "structure_is_from": "the Materials Project"}, {"formula": "Cu", "share_of_atoms": 0.1}], "energy_above_that_mixture_meV_per_atom": 91}, "structure": {"cell": {"a": 4.565, "c": 10.826}, "sites": [["La", "2a", 0, 0, 0], ["Pt", "2c", 0, 0.5, 0.25], ["Cu", "2d", 0, 0.5, 0.75], ["Sn", "4e", 0, 0, 0.3693]], "relaxed_in": "r²SCAN", "before_relaxation": {"source": "a guess, made by putting other elements into a structure that a learned potential had relaxed, and scaling its cell", "space_group": "I-4m2", "cell": {"a": 4.556, "c": 10.941}, "sites": [["La", "2a", 0, 0, 0], ["Pt", "2c", 0, 0.5, 0.25], ["Cu", "2d", 0, 0.5, 0.75], ["Sn", "4e", 0, 0, 0.3801]]}}, "notes_on_the_results": {"notes": ["Another structure of this formula, one from OQMD in space group P2_1/m, lies 90 meV per atom below the crystal. That structure has a formation energy of −0.768 eV per atom and 22.1 Å³ per atom, and is listed with 10 atoms in its primitive cell. On its own mesh of k-points, that structure's gap is zero in r²SCAN.", "No lower state came from starting with parallel or opposed spins."]}, "run_times": {"relaxation_and_ground_state": ["The learned potential PET-MAD, first guess at the structure, which DFT may not use (5 atoms): 9 s on 4 vCPUs (AMD EPYC).", "Our DFT code, r²SCAN single point, 8 runs: from 6 s (5 atoms, 75 k-points, spin-polarised) to 21 s (10 atoms, 144 k-points, spin-polarised, light settings) on 4 vCPUs, summing to 85 s.", "Our DFT code, r²SCAN single point (10 atoms, 144 k-points, spin-polarised, light settings): 9 s on 16 vCPUs (AMD EPYC).", "Our DFT code, r²SCAN relaxation (5 atoms, 400 k-points, 5 steps): 16 s on 4 vCPUs (AMD EPYC).", "Our DFT code, r²SCAN single point with band energies (5 atoms, 400 k-points, bands at 184 k-points): 26 s on 4 vCPUs (Intel Xeon).", "Our DFT code, r²SCAN single point with density of states (5 atoms, 243 k-points, 1,944-point k-mesh for the density of states): 19 s on 4 vCPUs (Intel Xeon).", "Our DFT code, r²SCAN+SOC single point with density of states (5 atoms, 243 k-points, 1,944-point k-mesh for the density of states): 13 s on 16 vCPUs (AMD EPYC).", "Together these used 16 vCPU-minutes."]}}